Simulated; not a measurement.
{"formula": "MnInWO6", "space_group": "P4_2nm", "property": "lattice thermal conductivity", "of": {"temperature_K": 300}, "method": {"name": "harmonic phonons by finite displacements in r²SCAN+U", "program": "Our DFT code for the forces and phonopy 4.13 for the interpolation, with our own scripts for the force constants and sums", "known_error": "In our tests of r²SCAN, 11 of 136 crystals with a measured structure had an imaginary mode, and in 7 crystals whose lowest mode was at 20i to 73i cm⁻¹, VASP's lay within 9 cm⁻¹ of it."}, "notes": ["The values leave out spin–orbit coupling.", "The remaining notes are on the crystal's structure and ground state.", "In our tests on oxides, the gap in r²SCAN with a U missed measured ones by 0.5 eV on average, and was about as often too wide as too narrow.", "r²SCAN+U can choose the wrong magnetic order, or give one to a crystal that really has none."], "caution": "Some of these results are doubtful; see the notes after them.", "structure": {"cell": {"a": 4.771, "c": 9.17}, "sites": [["Mn", "2a", 0, 0, 0], ["In", "2a", 0, 0, 0.3316], ["W", "2a", 0, 0, 0.6652], ["O", "4c", 0.1807, 0.1807, 0.8342], ["O", "4c", 0.1936, 0.1936, 0.5222], ["O", "4c", 0.209, 0.209, 0.1587]], "relaxed_in": "r²SCAN+U (U = 1.7 eV on Mn and 3 eV on W)", "starting_structure": "a calculated one from the Alexandria database"}, "values": {"conductivity_W_per_m_K": null}, "ground_state": {"method": "r²SCAN+U", "program": "our DFT code", "energy_above_hull_meV_per_atom": 59, "magnetic_order": "ferromagnetic"}, "notes_on_the_results": {"notes": ["No conductivity was calculated, since the Boltzmann equation needs every phonon to be real.", "There are imaginary modes at 4 of the 6 wavevectors that were calculated. The lowest calculated mode is 225i cm⁻¹ at Γ. It has 87% of its kinetic energy on O. O moves furthest. So the crystal would distort at 0 K, unless zero-point motion prevents it. Heat can make such a structure stable, which harmonic phonons can't show."]}, "run_times": {"this_property": ["Our DFT code, r²SCAN+U single point, 75 runs (spin-polarised): from 33 s (18 atoms, 288 k-points) to 4.8 min (36 atoms, 144 k-points) on 16 vCPUs, summing to 2.8 h.", "Our DFT code, PBEsol+U single point, 6 runs (18 atoms, spin-polarised): from 14 s (32 k-points, light settings) to 60 s (256 k-points) on 4 vCPUs (Intel Xeon), summing to 2.7 min.", "Our DFT code, PBEsol+U search for the lowest filling of the orbitals, 2 runs (18 atoms, 18 k-points, spin-polarised, light settings): 13 to 15 s each on 4 vCPUs (Intel Xeon).", "Our DFT code, PBEsol+U relaxation (18 atoms, 100 k-points, spin-polarised, 6 steps): 20 s on 16 vCPUs (Intel Xeon).", "Our DFT code, PBEsol+U single point with band energies (18 atoms, 192 k-points, bands at 66 k-points, spin-polarised): 29 s on 16 vCPUs (Intel Xeon).", "Our DFT code, PBEsol+U single point with band energies, 2 runs (18 atoms, 192 k-points, spin-polarised): 44 s (bands at 12 k-points) and 49 s (bands at 7 k-points) on 4 vCPUs (Intel Xeon).", "Our DFT code, PBEsol+U DFPT permittivity and Born charges with their ground state (18 atoms, 100 k-points, further k-points of its own for the field's response, spin-polarised): 60 s on 16 vCPUs (Intel Xeon).", "phonopy, phonon spectrum and thermal properties from given force constants (18 atoms): 4 s on 4 vCPUs (AMD EPYC).", "phonopy, phonon density of states from given force constants (18 atoms): 2 s on 4 vCPUs (AMD EPYC).", "Together these used 46 vCPU-hours."]}}